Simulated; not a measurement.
{"formula": "C3H9F6N3O2V2", "space_group": "P222_1", "property": "surface energy and band edges", "of": {"face": "(0 1 0)", "termination": "2 H, with HC2 (out of H4C2) at 0.81 Å, half a plane of H at 1.34 Å, half a plane of N at 1.62 Å, half a plane of H at 1.89 Å, 2 N at 2.12 Å, 3 H (out of H4C2) at 2.42 Å, 2 F at 2.55 Å, C at 2.91 Å and 2 F at 3.71 Å beneath it as cut"}, "method": {"name": "r²SCAN+U+rVV10 (U = 1 eV on V) on a slab, with HSE06 for the band edges that are marked so", "program": "dft", "known_error": "Magnets with a gap are untested, and on ten faces of other crystals ionisation energies were on average 0.8 eV too low in r²SCAN and 0.4 eV off in HSE06, and up to 1.7 and 1.1 too low. No slab in those tests had a U."}, "notes": ["The slab was started in the crystal's magnetic order, and no other was tried at the face.", "The band edges are the crystal's own, and leave out the face's states in the gap.", "Layers, chains or molecules can stay where the learned potential left them, with forces under the limit, so the outer atoms' moves are unsure.", "The moments are sizes, for each element's outermost atoms, however deep those lie. Each is within a sphere whose radius is about 0.4 of its atom's shortest bond, so a change in that bond at the face changes the value by that alone.", "The cut isn't flat, but goes round some atoms.", "In the slab's middle, the orbitals that have a U started from the crystal's own filling. Near its faces they went on from a thinner slab's, which had started from that too. The free atoms were slightly shaken. The outer ions' other fillings weren't searched, and one may lie lower.", "The slab is bare and stoichiometric. A learned potential (PET-OMat) chose its cut and starting positions, from which r²SCAN+U+rVV10 relaxed it, with its middle held. A reconstruction may have been missed.", "The remaining notes are on the crystal's structure and ground state.", "r²SCAN+U+rVV10 can choose the wrong magnetic order, or give one to a crystal that really has none.", "A U can give moments to a compound with one d electron that really has none, as it does the metal SrVO₃, and VO₂, whose ions really pair."], "caution": "Some of these results are doubtful; see the notes after them.", "structure": {"cell": {"a": 3.84, "b": 6.513, "c": 19.643}, "sites": [["V", "4e", 0.4289, 0.4347, 0.0821], ["C", "2c", 0, 0.1993, 0.25], ["C", "4e", 0.1011, 0.1239, 0.7216], ["O", "4e", 0.4337, 0.4825, 0.8417], ["N", "2a", 0.939, 0, 0], ["N", "4e", 0.1598, 0.0782, 0.2948], ["H", "2c", 0, 0.3645, 0.25], ["H", "4e", 0.096, 0.0424, 0.04], ["H", "4e", 0.2133, 0.2481, 0.6927], ["H", "4e", 0.2162, 0.1218, 0.5132], ["H", "4e", 0.3097, 0.1242, 0.3353], ["F", "4e", 0.0701, 0.4121, 0.4331], ["F", "4e", 0.4286, 0.144, 0.096], ["F", "4e", 0.435, 0.3219, 0.9744]], "relaxed_in": "r²SCAN+U+rVV10 (U = 1 eV on V)", "starting_structure": "a measured one from the Crystallography Open Database", "slab": {"atoms": 300, "thickness_A": 19.5, "surface_cell": {"a": 7.68, "b": 19.64, "gamma": 90.0}}}, "values": {"surface_energy_J_per_m2": null, "ionisation_energy_eV": 3.99, "electron_affinity_eV": 1.35, "ionisation_energy_hse06_eV": 5.08, "electron_affinity_hse06_eV": 0.68, "gap_at_face_eV": 2.53, "empty_surface_states_below_conduction_bottom_eV": 0.12, "tensile_surface_stress_averaged_over_directions_N_per_m": 0.0, "outer_atoms_move_out_from_slab_middle_A": {"H": -0.07}, "moment_within_spheres_of_topmost_atoms_μB": {"V": 0.73}, "their_moment_within_spheres_in_the_crystal_μB": {"V": 0.73}}, "ground_state": {"method": "r²SCAN+U+rVV10", "program": "dft", "energy_above_hull_meV_per_atom": 105, "magnetic_order": "antiferromagnetic"}, "notes_on_the_results": {"notes": ["Relaxed in a learned potential, the crystal would itself distort in this face's cell. That may have lowered the surface energy by up to 0.12 J/m², so it isn't given as a value. The slab's free planes may have distorted too, so its other values are less sure.", "Relaxing moves H atoms by up to 1.3 Å, so the values are of a face that has rearranged, and may no longer end as it was cut.", "The lowest of the face's empty states lies only 1.46 eV under the vacuum level, and so may reach well outside the face.", "In HSE06 the crystal and the slab may have their open shells in different states, so its band edges are less sure.", "The cut breaks only long contacts and hydrogen bonds, 2.7 H–F (1.88 Å) and 2.7 H···F (1.81 Å) per nm², for the two new faces together."]}, "run_times": {"this_property": ["The learned potential PET-OMat, first guess at the structure, which DFT may not use (100 atoms): 35 s on 4 vCPUs (AMD EPYC).", "The learned potential PET-OMat, screening and relaxations of candidate slabs, 3 runs: from 19 s (at most 96 atoms) to 34 min (at most 200 atoms, 5 faces) on 16 vCPUs, summing to 51 min.", "r²SCAN+U+rVV10 relaxation in a fixed cell, 5 runs (spin-polarised): from 3.1 min (100 atoms, 24 k-points, 7 steps) to 15 min (200 atoms, 3 k-points, cell with vacuum, 17 steps) on 16 vCPUs (Intel Xeon), summing to 45 min.", "r²SCAN+U+rVV10 relaxation in a fixed cell (300 atoms, 3 k-points, spin-polarised, cell with vacuum, 8 steps): 7.7 min on 32 vCPUs (Intel Xeon).", "r²SCAN+U+rVV10 single point, 8 runs (spin-polarised): from 79 s (100 atoms, 24 k-points) to 13 min (300 atoms, 6 k-points, cell with vacuum) on 16 vCPUs (Intel Xeon), summing to 42 min.", "r²SCAN+U+rVV10 single point with band energies, 3 runs (spin-polarised): from 34 s (100 atoms, 12 k-points, bands at 1 k-point) to 21 min (300 atoms, 6 k-points, bands at 11 k-points, cell with vacuum) on 16 vCPUs (Intel Xeon), summing to 41 min.", "HSE06 single point with band energies (100 atoms, 9 k-points, bands at 1 k-point, spin-polarised): 2.6 min on 32 vCPUs (AMD EPYC).", "HSE06 single point, 2 runs (200 atoms, 2 k-points, spin-polarised, cell with vacuum): 1.7 to 2.2 h each on 32 vCPUs (Intel Xeon).", "Together these used 179 vCPU-hours.", "These runs were for 2 cuts of its faces together."]}}